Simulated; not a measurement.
{"formula": "Sc2Si2O7", "space_group": "C2/m", "property": "electronic permittivity and Born charges", "method": {"name": "HSE06 perturbation theory, with the ions held, on the structure from r²SCAN", "program": "dft", "known_error": "In our tests of HSE06 on 19 crystals without moments, the electronic permittivity was typically 2% from the measured one, and at worst 35% too low."}, "notes": ["The indices and the reflectance, at normal incidence, hold well below the gap and above the vibrations, and the polarisability is by Clausius and Mossotti's relation. A single permittivity is a mean over directions, and the single index and the reflectance follow from the mean electronic permittivity. The principal indices are listed lowest first, and the birefringence is their spread.", "Tensors have x along a and y in the plane of a and b, and a Born tensor is that of the atom at its site's listed position, with a row for each direction of the field. An element's sites are numbered in the structure's order.", "The structure's stability wasn't tested in HSE06.", "The remaining notes are on the crystal's structure and ground state.", "The gap in r²SCAN is typically 20 to 30% too narrow, by our tests."], "structure": {"cell": {"a": 6.514, "b": 8.499, "c": 4.688, "beta": 102.8}, "sites": [["Sc", "4g", 0, 0.3097, 0], ["Si", "4i", 0.224, 0, 0.408], ["O", "2c", 0, 0, 0.5], ["O", "4i", 0.3939, 0, 0.7205], ["O", "8j", 0.236, 0.1576, 0.2132]], "relaxed_in": "r²SCAN", "starting_structure": "a measured one from the Crystallography Open Database"}, "values": {"electronic_permittivity": 3.16, "refractive_index": 1.78, "principal_refractive_indices": [1.742, 1.785, 1.806], "birefringence": 0.064, "reflectance_below_the_gap": 0.078, "electronic_polarisability_Å3_per_formula_unit": 12.6, "electronic_permittivity_tensor": [[3.25, 0, 0.04], [0, 3.18, 0], [0.04, 0, 3.04]], "born_charges_e": [{"site": "Sc", "mean": 3.66, "tensor": [[3.94, 0, 0.14], [0, 3.85, 0], [0.19, 0, 3.2]]}, {"site": "Si", "mean": 3.6, "tensor": [[3.67, 0, -0.04], [0, 3.36, 0], [-0.14, 0, 3.79]]}, {"site": "O1", "mean": -1.97, "tensor": [[-3.22, 0, 0.56], [0, -1.22, 0], [0.52, 0, -1.48]]}, {"site": "O2", "mean": -2.15, "tensor": [[-1.68, 0, -0.57], [0, -2.14, 0], [-0.51, 0, -2.61]]}, {"site": "O3", "mean": -2.07, "tensor": [[-2.16, 0.2, 0.1], [0.27, -2.23, 0.73], [0.1, 0.7, -1.82]]}]}, "measured": ["Measured: refractive index 1.803 (at 589 nm, greatest principal value).", "Measured: refractive index 1.793 (thortveitite, single crystal, at 589 nm, middle principal value).", "Measured: refractive index 1.809 (thortveitite, single crystal, at 589 nm, greatest principal value)."], "ground_state": {"method": "r²SCAN", "program": "dft", "energy_above_hull_meV_per_atom": 0, "magnetic_order": "none"}, "run_times": {"this_property": ["HSE06 single point (11 atoms, 24 k-points): 9 s on 16 vCPUs (AMD EPYC).", "HSE06 DFPT permittivity and Born charges with their ground state (11 atoms, 24 k-points, 64-point k-mesh for the field's response in a reduced basis, 3×3×3 k-mesh for the exact exchange in that response): 18 min on 32 vCPUs (AMD EPYC).", "Together these used 9.9 vCPU-hours."]}}